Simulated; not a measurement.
{"series": "Ions by the loss of Cl from RhF₃₋ₙClₙ, in the gas", "what_changes": "the number of F ligands that Cl replaces, n", "about": "These values are gathered from the members' own records, and the series may have further members that aren't given here. A pair of members is compared in the methods that have both. The methods disagree on it if two put it in opposite orders, each by more than any stated margin, and it's otherwise too close to tell if one is within that margin. Signs are counted likewise. A percentage is null where the mean size is within the margin. Agreement between methods doesn't show that they're right.", "quantities": [{"quantity": "the threshold at 0 K of dissociative attachment, with the electron on what is lost, in eV", "methods_and_checks": ["A threshold is the least energy that an electron has to bring for the parts at rest, with no barrier or resonance calculated, and a negative one means that the step gives out energy. Single points in PySCF, in a triple-zeta basis with diffuse functions (quadruple zeta for CCSD(T)), on ωB97X-D3(BJ) structures, with a shared spin–orbit shift and, unless the value is vertical, zero-point energy. A member may never have been made. Each ion has the lowest form that any start reached. Other isomers weren't searched for, and may lie lower. Thresholds of attachment aren't checked against measurements."], "members": [{"member": "e⁻ + RhF2Cl → RhF2 + Cl⁻", "ωB97M-V": -1.74, "PBE0-D3(BJ)": -1.43, "r²SCAN-D4": -1.01, "B2GP-PLYP-D3(BJ)": -1.53, "CCSD(T)": -1.54}, {"member": "e⁻ + RhFCl2 → RhFCl + Cl⁻", "ωB97M-V": -1.71, "PBE0-D3(BJ)": -1.4, "r²SCAN-D4": -0.98, "B2GP-PLYP-D3(BJ)": -1.5, "CCSD(T)": -1.5}, {"member": "e⁻ + RhCl3 → RhCl2 + Cl⁻", "note": "The methods disagree on the spin of RhCl3: the triplet is lower in PBE0-D3(BJ) and r²SCAN-D4, by up to 0.24 eV. The relaxed RhCl3 is taken as the singlet in every method. The methods disagree on the spin of RhCl3: the quintet is lower in r²SCAN-D4, by up to 0.02 eV. The relaxed RhCl3 is taken as the singlet in every method.", "ωB97M-V": -1.65, "PBE0-D3(BJ)": -1.52, "r²SCAN-D4": -1.26, "B2GP-PLYP-D3(BJ)": -1.27, "CCSD(T)": -1.46}], "agreement": {"margin": 0.05, "all methods": {"on_each_member's_sign": {"agree": 3, "disagree": 0}, "on_each_pair's_order": {"agree": 0, "disagree": 2, "too_close_to_tell": 1}}, "PBE0-D3(BJ) against ωB97M-V": {"on_each_member's_sign": {"agree": 3, "disagree": 0}, "on_each_pair's_order": {"agree": 0, "disagree": 2, "too_close_to_tell": 1}, "mean_difference": 0.25, "mean_absolute_difference_as_percent_of_the_mean_size": 14.7, "mean_absolute_difference_in_changes_between_members_as_percent_of_their_mean_size": 200.0}, "r²SCAN-D4 against ωB97M-V": {"on_each_member's_sign": {"agree": 3, "disagree": 0}, "on_each_pair's_order": {"agree": 0, "disagree": 2, "too_close_to_tell": 1}, "mean_difference": 0.617, "mean_absolute_difference_as_percent_of_the_mean_size": 36.3, "mean_absolute_difference_in_changes_between_members_as_percent_of_their_mean_size": 377.8}, "B2GP-PLYP-D3(BJ) against ωB97M-V": {"on_each_member's_sign": {"agree": 3, "disagree": 0}, "on_each_pair's_order": {"agree": 2, "disagree": 0, "too_close_to_tell": 1}, "mean_difference": 0.267, "mean_absolute_difference_as_percent_of_the_mean_size": 15.7, "mean_absolute_difference_in_changes_between_members_as_percent_of_their_mean_size": 188.9}, "CCSD(T) against ωB97M-V": {"on_each_member's_sign": {"agree": 3, "disagree": 0}, "on_each_pair's_order": {"agree": 1, "disagree": 0, "too_close_to_tell": 2}, "mean_difference": 0.2, "mean_absolute_difference_as_percent_of_the_mean_size": 11.8, "mean_absolute_difference_in_changes_between_members_as_percent_of_their_mean_size": 22.2}}}, {"quantity": "the threshold at 0 K of dissociative ionisation, in eV", "methods_and_checks": ["A threshold is the least energy that an electron has to bring for the parts at rest, with no barrier or resonance calculated, and a negative one means that the step gives out energy. Single points in PySCF, in a triple-zeta basis with diffuse functions (quadruple zeta for CCSD(T)), on ωB97X-D3(BJ) structures, with a shared spin–orbit shift and, unless the value is vertical, zero-point energy. A member may never have been made. Each ion has the lowest form that any start reached. Other isomers weren't searched for, and may lie lower. The check that follows covers only the members that are marked as within it. On 16 measured thresholds of dissociative ionisation (of halomethanes, three hydrides and three carbonyls), ωB97M-V is off by a mean of 0.25 eV (2.1%), which passes the limit of 3% that was set beforehand, as do its trends."], "members": [{"member": "e⁻ + RhF2Cl → RhF2⁺ + Cl + 2 e⁻", "ωB97M-V": 12.63, "PBE0-D3(BJ)": 12.78, "r²SCAN-D4": 13.06, "B2GP-PLYP-D3(BJ)": 12.74, "CCSD(T)": 12.8}, {"member": "e⁻ + RhFCl2 → RhFCl⁺ + Cl + 2 e⁻", "note": "The methods disagree on the spin of RhFCl⁺: the quintet is lower in r²SCAN-D4, by up to 0.16 eV. The relaxed RhFCl⁺ is taken as the triplet in every method.", "ωB97M-V": 12.46, "PBE0-D3(BJ)": 12.56, "r²SCAN-D4": 12.82, "B2GP-PLYP-D3(BJ)": 12.44, "CCSD(T)": 12.57}, {"member": "e⁻ + RhCl3 → RhCl2⁺ + Cl + 2 e⁻", "note": "The methods disagree on the spin of RhCl3: the triplet is lower in PBE0-D3(BJ) and r²SCAN-D4, by up to 0.24 eV. The relaxed RhCl3 is taken as the singlet in every method. The methods disagree on the spin of RhCl3: the quintet is lower in r²SCAN-D4, by up to 0.02 eV. The relaxed RhCl3 is taken as the singlet in every method. Its own record has more doubts.", "ωB97M-V": 12.28, "PBE0-D3(BJ)": 12.0, "r²SCAN-D4": 11.99, "B2GP-PLYP-D3(BJ)": 12.15, "CCSD(T)": 12.19}], "agreement": {"margin": 0.05, "all methods": {"on_each_member's_sign": {"agree": 3, "disagree": 0}, "on_each_pair's_order": {"agree": 3, "disagree": 0}}, "PBE0-D3(BJ) against ωB97M-V": {"on_each_member's_sign": {"agree": 3, "disagree": 0}, "on_each_pair's_order": {"agree": 3, "disagree": 0}, "mean_difference": -0.01, "mean_absolute_difference_as_percent_of_the_mean_size": 1.4, "mean_absolute_difference_in_changes_between_members_as_percent_of_their_mean_size": 122.9}, "r²SCAN-D4 against ωB97M-V": {"on_each_member's_sign": {"agree": 3, "disagree": 0}, "on_each_pair's_order": {"agree": 3, "disagree": 0}, "mean_difference": 0.167, "mean_absolute_difference_as_percent_of_the_mean_size": 2.9, "mean_absolute_difference_in_changes_between_members_as_percent_of_their_mean_size": 205.7}, "B2GP-PLYP-D3(BJ) against ωB97M-V": {"on_each_member's_sign": {"agree": 3, "disagree": 0}, "on_each_pair's_order": {"agree": 3, "disagree": 0}, "mean_difference": -0.0133, "mean_absolute_difference_as_percent_of_the_mean_size": 0.7, "mean_absolute_difference_in_changes_between_members_as_percent_of_their_mean_size": 68.6}, "CCSD(T) against ωB97M-V": {"on_each_member's_sign": {"agree": 3, "disagree": 0}, "on_each_pair's_order": {"agree": 3, "disagree": 0}, "mean_difference": 0.0633, "mean_absolute_difference_as_percent_of_the_mean_size": 1.0, "mean_absolute_difference_in_changes_between_members_as_percent_of_their_mean_size": 74.3}}}, {"quantity": "the threshold at 0 K of dissociative attachment, with the electron on what remains, in eV", "methods_and_checks": ["A threshold is the least energy that an electron has to bring for the parts at rest, with no barrier or resonance calculated, and a negative one means that the step gives out energy. Single points in PySCF, in a triple-zeta basis with diffuse functions (quadruple zeta for CCSD(T)), on ωB97X-D3(BJ) structures, with a shared spin–orbit shift and, unless the value is vertical, zero-point energy. A member may never have been made. Each ion has the lowest form that any start reached. Other isomers weren't searched for, and may lie lower. Thresholds of attachment aren't checked against measurements."], "members": [{"member": "e⁻ + RhF2Cl → RhF2⁻ + Cl", "ωB97M-V": -0.66, "PBE0-D3(BJ)": -0.33, "r²SCAN-D4": 0.0, "B2GP-PLYP-D3(BJ)": -0.66, "CCSD(T)": -0.69}, {"member": "e⁻ + RhFCl2 → RhFCl⁻ + Cl", "ωB97M-V": -1.07, "PBE0-D3(BJ)": -0.68, "r²SCAN-D4": -0.31, "B2GP-PLYP-D3(BJ)": -1.01, "CCSD(T)": -0.98}, {"member": "e⁻ + RhCl3 → RhCl2⁻ + Cl", "note": "The methods disagree on the spin of RhCl3: the triplet is lower in PBE0-D3(BJ) and r²SCAN-D4, by up to 0.24 eV. The relaxed RhCl3 is taken as the singlet in every method. The methods disagree on the spin of RhCl3: the quintet is lower in r²SCAN-D4, by up to 0.02 eV. The relaxed RhCl3 is taken as the singlet in every method.", "ωB97M-V": -1.44, "PBE0-D3(BJ)": -1.17, "r²SCAN-D4": -0.87, "B2GP-PLYP-D3(BJ)": -1.22, "CCSD(T)": -1.32}], "agreement": {"margin": 0.05, "all methods": {"on_each_member's_sign": {"agree": 2, "disagree": 0, "too_close_to_tell": 1}, "on_each_pair's_order": {"agree": 3, "disagree": 0}}, "PBE0-D3(BJ) against ωB97M-V": {"on_each_member's_sign": {"agree": 3, "disagree": 0}, "on_each_pair's_order": {"agree": 3, "disagree": 0}, "mean_difference": 0.33, "mean_absolute_difference_as_percent_of_the_mean_size": 31.2, "mean_absolute_difference_in_changes_between_members_as_percent_of_their_mean_size": 15.4}, "r²SCAN-D4 against ωB97M-V": {"on_each_member's_sign": {"agree": 2, "disagree": 0, "too_close_to_tell": 1}, "on_each_pair's_order": {"agree": 3, "disagree": 0}, "mean_difference": 0.663, "mean_absolute_difference_as_percent_of_the_mean_size": 62.8, "mean_absolute_difference_in_changes_between_members_as_percent_of_their_mean_size": 24.4}, "B2GP-PLYP-D3(BJ) against ωB97M-V": {"on_each_member's_sign": {"agree": 3, "disagree": 0}, "on_each_pair's_order": {"agree": 3, "disagree": 0}, "mean_difference": 0.0933, "mean_absolute_difference_as_percent_of_the_mean_size": 8.8, "mean_absolute_difference_in_changes_between_members_as_percent_of_their_mean_size": 28.2}, "CCSD(T) against ωB97M-V": {"on_each_member's_sign": {"agree": 3, "disagree": 0}, "on_each_pair's_order": {"agree": 3, "disagree": 0}, "mean_difference": 0.06, "mean_absolute_difference_as_percent_of_the_mean_size": 7.6, "mean_absolute_difference_in_changes_between_members_as_percent_of_their_mean_size": 19.2}}}]}